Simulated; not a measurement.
{"series": "on several surfaces: SiMe₃(NC₄H₈) binds at X–H and loses Me as CH₄", "what_changes": "the surface", "about": "These values are gathered from the members' own records, and the series may have further members that aren't given here. A pair of members is compared in the methods that have both. The methods disagree on it if two put it in opposite orders, each by more than any stated margin, and it's otherwise too close to tell if one is within that margin. Signs are counted likewise. A percentage is null where the mean size is within the margin. Agreement between methods doesn't show that they're right.", "quantities": [{"quantity": "the barrier from the lowest earlier minimum on the surface to the saddle, in eV", "methods_and_checks": ["Plane-wave PAW DFT on slabs in the DFT code, with no zero-point terms. A learned potential proposed the structures, r²SCAN+rVV10 converged them, and any other method is a single point on those. This sort of step missed our check against measurements. Against 4 measured apparent activation energies, of silanes with silica's OH and of water with Al–CH₃, with zero-point terms added, r²SCAN+rVV10 was off by 0.27 eV on average (31% of their mean size), and too low in 2. On the same structures the error was 0.26 eV (30%) in HSE06-D3(BJ), 0.28 eV (33%) in rev-vdW-DF2, 0.48 eV (56%) in RPBE. Of 5 differences over 0.3 eV between those cases, r²SCAN+rVV10 had the right sign in 3, and was off by 0.45 eV (55%) on average. One reference was measured in supercritical CO₂, and one is our slope through two measured rates. No barrier of a metal precursor, or on a nitride, was checked. As a rough test of energies, one molecule's ligand exchanges in r²SCAN+rVV10 released this share of a whole cycle's measured heat, which includes the film's condensation: 72% for Al₂O₃. RPBE has no dispersion term, so can put a state that dispersion binds, as it does a large adsorbed molecule, far too high. The methods' agreement is therefore also counted without it. A value “on a cluster” is a hybrid's on the slab, corrected to the named method on a cluster that is cut from it, and so isn't independent of that hybrid's."], "members": [{"member": "amorphous SiO₂ with 4.1 OH per nm²", "note": "Its own record lists a doubt. It lies at whichever site of one amorphous patch its own search chose, so a difference from another member can be that of their sites.", "r²SCAN+rVV10": 1.59, "CCSD(T) on a cluster": 1.79, "HSE06-D3(BJ)": 1.64, "rev-vdW-DF2": 1.53, "RPBE": 1.84, "ωB97M-V": 1.68}, {"member": "α-cristobalite SiO₂(101) with 4.9 single silanols per nm²", "r²SCAN+rVV10": 1.9, "CCSD(T) on a cluster": 2.03, "HSE06-D3(BJ)": 1.98, "rev-vdW-DF2": 1.81, "RPBE": 1.97, "ωB97M-V": 1.93}], "agreement": {"margin": 0.03, "all methods but CCSD(T) on a cluster and RPBE": {"on_each_member's_sign": {"agree": 2, "disagree": 0}, "on_each_pair's_order": {"agree": 1, "disagree": 0}}, "all methods": {"on_each_member's_sign": {"agree": 2, "disagree": 0}, "on_each_pair's_order": {"agree": 1, "disagree": 0}}, "HSE06-D3(BJ) against r²SCAN+rVV10": {"on_each_member's_sign": {"agree": 2, "disagree": 0}, "on_each_pair's_order": {"agree": 1, "disagree": 0}, "mean_difference": 0.065, "mean_absolute_difference_as_percent_of_the_mean_size": 3.7, "mean_absolute_difference_in_changes_between_members_as_percent_of_their_mean_size": 9.7}, "rev-vdW-DF2 against r²SCAN+rVV10": {"on_each_member's_sign": {"agree": 2, "disagree": 0}, "on_each_pair's_order": {"agree": 1, "disagree": 0}, "mean_difference": -0.075, "mean_absolute_difference_as_percent_of_the_mean_size": 4.3, "mean_absolute_difference_in_changes_between_members_as_percent_of_their_mean_size": 9.7}, "ωB97M-V against r²SCAN+rVV10": {"on_each_member's_sign": {"agree": 2, "disagree": 0}, "on_each_pair's_order": {"agree": 1, "disagree": 0}, "mean_difference": 0.06, "mean_absolute_difference_as_percent_of_the_mean_size": 3.4, "mean_absolute_difference_in_changes_between_members_as_percent_of_their_mean_size": 19.4}, "CCSD(T) on a cluster against r²SCAN+rVV10": {"on_each_member's_sign": {"agree": 2, "disagree": 0}, "on_each_pair's_order": {"agree": 1, "disagree": 0}, "mean_difference": 0.165, "mean_absolute_difference_as_percent_of_the_mean_size": 9.5, "mean_absolute_difference_in_changes_between_members_as_percent_of_their_mean_size": 22.6}, "RPBE against r²SCAN+rVV10": {"on_each_member's_sign": {"agree": 2, "disagree": 0}, "on_each_pair's_order": {"agree": 1, "disagree": 0}, "mean_difference": 0.16, "mean_absolute_difference_as_percent_of_the_mean_size": 9.2, "mean_absolute_difference_in_changes_between_members_as_percent_of_their_mean_size": 58.1}}}, {"quantity": "the largest rise on the whole way from the reactants to the products, any desorption included, in eV", "methods_and_checks": ["Plane-wave PAW DFT on slabs in the DFT code, with no zero-point terms. A learned potential proposed the structures, r²SCAN+rVV10 converged them, and any other method is a single point on those. This sort of step missed our check against measurements. Against 4 measured apparent activation energies, of silanes with silica's OH and of water with Al–CH₃, with zero-point terms added, r²SCAN+rVV10 was off by 0.27 eV on average (31% of their mean size), and too low in 2. On the same structures the error was 0.26 eV (30%) in HSE06-D3(BJ), 0.28 eV (33%) in rev-vdW-DF2, 0.48 eV (56%) in RPBE. Of 5 differences over 0.3 eV between those cases, r²SCAN+rVV10 had the right sign in 3, and was off by 0.45 eV (55%) on average. One reference was measured in supercritical CO₂, and one is our slope through two measured rates. No barrier of a metal precursor, or on a nitride, was checked. As a rough test of energies, one molecule's ligand exchanges in r²SCAN+rVV10 released this share of a whole cycle's measured heat, which includes the film's condensation: 72% for Al₂O₃. RPBE has no dispersion term, so can put a state that dispersion binds, as it does a large adsorbed molecule, far too high. The methods' agreement is therefore also counted without it. A value “on a cluster” is a hybrid's on the slab, corrected to the named method on a cluster that is cut from it, and so isn't independent of that hybrid's."], "members": [{"member": "amorphous SiO₂ with 4.1 OH per nm²", "note": "Its own record lists a doubt. It lies at whichever site of one amorphous patch its own search chose, so a difference from another member can be that of their sites.", "r²SCAN+rVV10": 1.59, "CCSD(T) on a cluster": 1.79, "HSE06-D3(BJ)": 1.64, "rev-vdW-DF2": 1.53, "RPBE": 1.84, "ωB97M-V": 1.68}, {"member": "α-cristobalite SiO₂(101) with 4.9 single silanols per nm²", "r²SCAN+rVV10": 1.9, "CCSD(T) on a cluster": 2.03, "HSE06-D3(BJ)": 1.98, "rev-vdW-DF2": 1.81, "RPBE": 1.97, "ωB97M-V": 1.93}], "agreement": {"margin": 0.03, "all methods but CCSD(T) on a cluster and RPBE": {"on_each_member's_sign": {"agree": 2, "disagree": 0}, "on_each_pair's_order": {"agree": 1, "disagree": 0}}, "all methods": {"on_each_member's_sign": {"agree": 2, "disagree": 0}, "on_each_pair's_order": {"agree": 1, "disagree": 0}}, "HSE06-D3(BJ) against r²SCAN+rVV10": {"on_each_member's_sign": {"agree": 2, "disagree": 0}, "on_each_pair's_order": {"agree": 1, "disagree": 0}, "mean_difference": 0.065, "mean_absolute_difference_as_percent_of_the_mean_size": 3.7, "mean_absolute_difference_in_changes_between_members_as_percent_of_their_mean_size": 9.7}, "rev-vdW-DF2 against r²SCAN+rVV10": {"on_each_member's_sign": {"agree": 2, "disagree": 0}, "on_each_pair's_order": {"agree": 1, "disagree": 0}, "mean_difference": -0.075, "mean_absolute_difference_as_percent_of_the_mean_size": 4.3, "mean_absolute_difference_in_changes_between_members_as_percent_of_their_mean_size": 9.7}, "ωB97M-V against r²SCAN+rVV10": {"on_each_member's_sign": {"agree": 2, "disagree": 0}, "on_each_pair's_order": {"agree": 1, "disagree": 0}, "mean_difference": 0.06, "mean_absolute_difference_as_percent_of_the_mean_size": 3.4, "mean_absolute_difference_in_changes_between_members_as_percent_of_their_mean_size": 19.4}, "CCSD(T) on a cluster against r²SCAN+rVV10": {"on_each_member's_sign": {"agree": 2, "disagree": 0}, "on_each_pair's_order": {"agree": 1, "disagree": 0}, "mean_difference": 0.165, "mean_absolute_difference_as_percent_of_the_mean_size": 9.5, "mean_absolute_difference_in_changes_between_members_as_percent_of_their_mean_size": 22.6}, "RPBE against r²SCAN+rVV10": {"on_each_member's_sign": {"agree": 2, "disagree": 0}, "on_each_pair's_order": {"agree": 1, "disagree": 0}, "mean_difference": 0.16, "mean_absolute_difference_as_percent_of_the_mean_size": 9.2, "mean_absolute_difference_in_changes_between_members_as_percent_of_their_mean_size": 58.1}}}, {"quantity": "the saddle's energy from the gas, in eV", "methods_and_checks": ["Plane-wave PAW DFT on slabs in the DFT code, with no zero-point terms. A learned potential proposed the structures, r²SCAN+rVV10 converged them, and any other method is a single point on those. This sort of step missed our check against measurements. Against 4 measured apparent activation energies, of silanes with silica's OH and of water with Al–CH₃, with zero-point terms added, r²SCAN+rVV10 was off by 0.27 eV on average (31% of their mean size), and too low in 2. On the same structures the error was 0.26 eV (30%) in HSE06-D3(BJ), 0.28 eV (33%) in rev-vdW-DF2, 0.48 eV (56%) in RPBE. Of 5 differences over 0.3 eV between those cases, r²SCAN+rVV10 had the right sign in 3, and was off by 0.45 eV (55%) on average. One reference was measured in supercritical CO₂, and one is our slope through two measured rates. No barrier of a metal precursor, or on a nitride, was checked. As a rough test of energies, one molecule's ligand exchanges in r²SCAN+rVV10 released this share of a whole cycle's measured heat, which includes the film's condensation: 72% for Al₂O₃. RPBE has no dispersion term, so can put a state that dispersion binds, as it does a large adsorbed molecule, far too high. The methods' agreement is therefore also counted without it. A value “on a cluster” is a hybrid's on the slab, corrected to the named method on a cluster that is cut from it, and so isn't independent of that hybrid's."], "members": [{"member": "amorphous SiO₂ with 4.1 OH per nm²", "note": "Its own record lists a doubt. It lies at whichever site of one amorphous patch its own search chose, so a difference from another member can be that of their sites.", "r²SCAN+rVV10": 0.45, "CCSD(T) on a cluster": 0.69, "HSE06-D3(BJ)": 0.42, "rev-vdW-DF2": 0.42, "RPBE": 1.72, "ωB97M-V": 0.58}, {"member": "α-cristobalite SiO₂(101) with 4.9 single silanols per nm²", "r²SCAN+rVV10": 0.84, "CCSD(T) on a cluster": 1.01, "HSE06-D3(BJ)": 0.91, "rev-vdW-DF2": 0.82, "RPBE": 1.99, "ωB97M-V": 0.91}], "agreement": {"margin": 0.03, "all methods but CCSD(T) on a cluster and RPBE": {"on_each_member's_sign": {"agree": 2, "disagree": 0}, "on_each_pair's_order": {"agree": 1, "disagree": 0}}, "all methods": {"on_each_member's_sign": {"agree": 2, "disagree": 0}, "on_each_pair's_order": {"agree": 1, "disagree": 0}}, "HSE06-D3(BJ) against r²SCAN+rVV10": {"on_each_member's_sign": {"agree": 2, "disagree": 0}, "on_each_pair's_order": {"agree": 1, "disagree": 0}, "mean_difference": 0.02, "mean_absolute_difference_as_percent_of_the_mean_size": 7.8, "mean_absolute_difference_in_changes_between_members_as_percent_of_their_mean_size": 25.6}, "rev-vdW-DF2 against r²SCAN+rVV10": {"on_each_member's_sign": {"agree": 2, "disagree": 0}, "on_each_pair's_order": {"agree": 1, "disagree": 0}, "mean_difference": -0.025, "mean_absolute_difference_as_percent_of_the_mean_size": 3.9, "mean_absolute_difference_in_changes_between_members_as_percent_of_their_mean_size": 2.6}, "ωB97M-V against r²SCAN+rVV10": {"on_each_member's_sign": {"agree": 2, "disagree": 0}, "on_each_pair's_order": {"agree": 1, "disagree": 0}, "mean_difference": 0.1, "mean_absolute_difference_as_percent_of_the_mean_size": 15.5, "mean_absolute_difference_in_changes_between_members_as_percent_of_their_mean_size": 15.4}, "CCSD(T) on a cluster against r²SCAN+rVV10": {"on_each_member's_sign": {"agree": 2, "disagree": 0}, "on_each_pair's_order": {"agree": 1, "disagree": 0}, "mean_difference": 0.205, "mean_absolute_difference_as_percent_of_the_mean_size": 31.8, "mean_absolute_difference_in_changes_between_members_as_percent_of_their_mean_size": 17.9}, "RPBE against r²SCAN+rVV10": {"on_each_member's_sign": {"agree": 2, "disagree": 0}, "on_each_pair's_order": {"agree": 1, "disagree": 0}, "mean_difference": 1.21, "mean_absolute_difference_as_percent_of_the_mean_size": 187.6, "mean_absolute_difference_in_changes_between_members_as_percent_of_their_mean_size": 30.8}}}, {"quantity": "the adsorption energy, in eV", "methods_and_checks": ["Plane-wave PAW DFT on slabs in the DFT code, with no zero-point terms. A learned potential proposed the structures, r²SCAN+rVV10 converged them, and any other method is a single point on those. This sort of step missed our check against measurements. Against 4 measured apparent activation energies, of silanes with silica's OH and of water with Al–CH₃, with zero-point terms added, r²SCAN+rVV10 was off by 0.27 eV on average (31% of their mean size), and too low in 2. On the same structures the error was 0.26 eV (30%) in HSE06-D3(BJ), 0.28 eV (33%) in rev-vdW-DF2, 0.48 eV (56%) in RPBE. Of 5 differences over 0.3 eV between those cases, r²SCAN+rVV10 had the right sign in 3, and was off by 0.45 eV (55%) on average. One reference was measured in supercritical CO₂, and one is our slope through two measured rates. No barrier of a metal precursor, or on a nitride, was checked. As a rough test of energies, one molecule's ligand exchanges in r²SCAN+rVV10 released this share of a whole cycle's measured heat, which includes the film's condensation: 72% for Al₂O₃. RPBE has no dispersion term, so can put a state that dispersion binds, as it does a large adsorbed molecule, far too high. The methods' agreement is therefore also counted without it. A value “on a cluster” is a hybrid's on the slab, corrected to the named method on a cluster that is cut from it, and so isn't independent of that hybrid's."], "members": [{"member": "amorphous SiO₂ with 4.1 OH per nm²", "note": "Its own record lists a doubt. It lies at whichever site of one amorphous patch its own search chose, so a difference from another member can be that of their sites.", "r²SCAN+rVV10": -1.15, "CCSD(T) on a cluster": -1.1, "HSE06-D3(BJ)": -1.22, "rev-vdW-DF2": -1.11, "RPBE": -0.12, "ωB97M-V": -1.09}, {"member": "α-cristobalite SiO₂(101) with 4.9 single silanols per nm²", "r²SCAN+rVV10": -1.06, "CCSD(T) on a cluster": -1.02, "HSE06-D3(BJ)": -1.07, "rev-vdW-DF2": -0.99, "RPBE": 0.02, "ωB97M-V": -1.01}], "agreement": {"margin": 0.03, "all methods but CCSD(T) on a cluster and RPBE": {"on_each_member's_sign": {"agree": 2, "disagree": 0}, "on_each_pair's_order": {"agree": 1, "disagree": 0}}, "all methods": {"on_each_member's_sign": {"agree": 1, "disagree": 0, "too_close_to_tell": 1}, "on_each_pair's_order": {"agree": 1, "disagree": 0}}, "HSE06-D3(BJ) against r²SCAN+rVV10": {"on_each_member's_sign": {"agree": 2, "disagree": 0}, "on_each_pair's_order": {"agree": 1, "disagree": 0}, "mean_difference": -0.04, "mean_absolute_difference_as_percent_of_the_mean_size": 3.6, "mean_absolute_difference_in_changes_between_members_as_percent_of_their_mean_size": 66.7}, "rev-vdW-DF2 against r²SCAN+rVV10": {"on_each_member's_sign": {"agree": 2, "disagree": 0}, "on_each_pair's_order": {"agree": 1, "disagree": 0}, "mean_difference": 0.055, "mean_absolute_difference_as_percent_of_the_mean_size": 5.0, "mean_absolute_difference_in_changes_between_members_as_percent_of_their_mean_size": 33.3}, "ωB97M-V against r²SCAN+rVV10": {"on_each_member's_sign": {"agree": 2, "disagree": 0}, "on_each_pair's_order": {"agree": 1, "disagree": 0}, "mean_difference": 0.055, "mean_absolute_difference_as_percent_of_the_mean_size": 5.0, "mean_absolute_difference_in_changes_between_members_as_percent_of_their_mean_size": 11.1}, "CCSD(T) on a cluster against r²SCAN+rVV10": {"on_each_member's_sign": {"agree": 2, "disagree": 0}, "on_each_pair's_order": {"agree": 1, "disagree": 0}, "mean_difference": 0.045, "mean_absolute_difference_as_percent_of_the_mean_size": 4.1, "mean_absolute_difference_in_changes_between_members_as_percent_of_their_mean_size": 11.1}, "RPBE against r²SCAN+rVV10": {"on_each_member's_sign": {"agree": 1, "disagree": 0, "too_close_to_tell": 1}, "on_each_pair's_order": {"agree": 1, "disagree": 0}, "mean_difference": 1.05, "mean_absolute_difference_as_percent_of_the_mean_size": 95.5, "mean_absolute_difference_in_changes_between_members_as_percent_of_their_mean_size": 55.6}}}, {"quantity": "the reaction energy, in eV", "methods_and_checks": ["Plane-wave PAW DFT on slabs in the DFT code, with no zero-point terms. A learned potential proposed the structures, r²SCAN+rVV10 converged them, and any other method is a single point on those. This sort of step missed our check against measurements. Against 4 measured apparent activation energies, of silanes with silica's OH and of water with Al–CH₃, with zero-point terms added, r²SCAN+rVV10 was off by 0.27 eV on average (31% of their mean size), and too low in 2. On the same structures the error was 0.26 eV (30%) in HSE06-D3(BJ), 0.28 eV (33%) in rev-vdW-DF2, 0.48 eV (56%) in RPBE. Of 5 differences over 0.3 eV between those cases, r²SCAN+rVV10 had the right sign in 3, and was off by 0.45 eV (55%) on average. One reference was measured in supercritical CO₂, and one is our slope through two measured rates. No barrier of a metal precursor, or on a nitride, was checked. As a rough test of energies, one molecule's ligand exchanges in r²SCAN+rVV10 released this share of a whole cycle's measured heat, which includes the film's condensation: 72% for Al₂O₃. RPBE has no dispersion term, so can put a state that dispersion binds, as it does a large adsorbed molecule, far too high. The methods' agreement is therefore also counted without it. A value “on a cluster” is a hybrid's on the slab, corrected to the named method on a cluster that is cut from it, and so isn't independent of that hybrid's."], "members": [{"member": "amorphous SiO₂ with 4.1 OH per nm²", "note": "Its own record lists a doubt. It lies at whichever site of one amorphous patch its own search chose, so a difference from another member can be that of their sites.", "r²SCAN+rVV10": -2.32, "HSE06-D3(BJ)": -2.31, "rev-vdW-DF2": -2.21, "RPBE": -1.23, "ωB97M-V": -2.26}, {"member": "α-cristobalite SiO₂(101) with 4.9 single silanols per nm²", "r²SCAN+rVV10": -2.13, "HSE06-D3(BJ)": -2.12, "rev-vdW-DF2": -2.02, "RPBE": -1.2, "ωB97M-V": -2.09}], "agreement": {"margin": 0.03, "all methods but RPBE": {"on_each_member's_sign": {"agree": 2, "disagree": 0}, "on_each_pair's_order": {"agree": 1, "disagree": 0}}, "all methods": {"on_each_member's_sign": {"agree": 2, "disagree": 0}, "on_each_pair's_order": {"agree": 0, "disagree": 0, "too_close_to_tell": 1}}, "HSE06-D3(BJ) against r²SCAN+rVV10": {"on_each_member's_sign": {"agree": 2, "disagree": 0}, "on_each_pair's_order": {"agree": 1, "disagree": 0}, "mean_difference": 0.01, "mean_absolute_difference_as_percent_of_the_mean_size": 0.4, "mean_absolute_difference_in_changes_between_members_as_percent_of_their_mean_size": 0.0}, "rev-vdW-DF2 against r²SCAN+rVV10": {"on_each_member's_sign": {"agree": 2, "disagree": 0}, "on_each_pair's_order": {"agree": 1, "disagree": 0}, "mean_difference": 0.11, "mean_absolute_difference_as_percent_of_the_mean_size": 4.9, "mean_absolute_difference_in_changes_between_members_as_percent_of_their_mean_size": 0.0}, "ωB97M-V against r²SCAN+rVV10": {"on_each_member's_sign": {"agree": 2, "disagree": 0}, "on_each_pair's_order": {"agree": 1, "disagree": 0}, "mean_difference": 0.05, "mean_absolute_difference_as_percent_of_the_mean_size": 2.2, "mean_absolute_difference_in_changes_between_members_as_percent_of_their_mean_size": 10.5}, "RPBE against r²SCAN+rVV10": {"on_each_member's_sign": {"agree": 2, "disagree": 0}, "on_each_pair's_order": {"agree": 0, "disagree": 0, "too_close_to_tell": 1}, "mean_difference": 1.01, "mean_absolute_difference_as_percent_of_the_mean_size": 45.4, "mean_absolute_difference_in_changes_between_members_as_percent_of_their_mean_size": 84.2}}}]}